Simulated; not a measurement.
{"formula": "Sr2Au4SnGe3", "space_group": "P-4m2", "property": "Bader charges", "method": {"name": "r²SCAN, with Bader's analysis of the density", "program": "our DFT code", "known_error": "In our tests on over 100 crystals, our DFT code's and VASP's mean charges of an element differed by 0.01 e in the median, and by about 0.3 e at most, in perchlorates, where our DFT code's match a calculation with all the electrons."}, "notes": ["Sites are numbered by element in the order of the structure's list, and are given only where an element's atoms differ by 0.05 e or more.", "A Bader charge is not an oxidation state: in a salt it's usually smaller, and in an alloy it also counts how the atoms share the space.", "Our own script averages the atoms' charges, and gives any maximum of the density on a bond between two like atoms of a non-metal or metalloid to those atoms.", "Electrons between the atoms, as in an electride, count as an atom's unless the density has a maximum there.", "The values leave out spin–orbit coupling."], "values": {"mean_charges_e": {"Sr": 1.45, "Au": -0.87, "Sn": 0.38, "Ge": 0.07}, "charges_of_unlike_sites_e": {"Au1": -0.7, "Au2": -0.7, "Au3": -1.04, "Ge1": 0.0, "Ge2": 0.1}, "mean_basin_volumes_Å3": {"Sr": 19.1, "Au": 25.9, "Sn": 23.0, "Ge": 19.6}}, "structure": {"cell": {"a": 4.523, "c": 10.94}, "sites": [["Sr", "2g", 0, 0.5, 0.2373], ["Au", "1a", 0, 0, 0], ["Au", "1b", 0.5, 0.5, 0], ["Au", "2g", 0, 0.5, 0.6444], ["Sn", "1c", 0.5, 0.5, 0.5], ["Ge", "1d", 0, 0, 0.5], ["Ge", "2g", 0, 0.5, 0.8752]], "relaxed_in": "r²SCAN", "starting_structure": "a calculated one from the Alexandria database"}, "ground_state": {"method": "r²SCAN", "program": "our DFT code", "energy_above_hull_meV_per_atom": 9, "magnetic_order": "none"}, "run_times": {"this_property": ["Our DFT code, r²SCAN single point with Bader charges (10 atoms, 384 k-points): 55 s on 4 vCPUs (Intel Xeon)."]}}